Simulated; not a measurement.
{"formula": "Ca2InNbO6", "space_group": "P2_1/c", "property": "the electronic and static permittivities, Born charges and optical vibrations at Γ", "method": {"name": "the dielectric response, starting from the crystal as relaxed in BLYP", "program": "our DFT code", "run_in": "BLYP", "as_run": ["Our DFT code calculated the response to a field and the vibrations at Γ by perturbation theory in BLYP, for the relaxed crystal."], "by_quantity": ["birefringence: BLYP, of the electrons alone, at long wavelengths; in size", "refractive index: BLYP, of the electrons alone, at long wavelengths"], "in_general": "Perturbation theory gives the electronic permittivity and, except in most magnets, the Born charges. Where it can't take the ground state's functional, another stands in. Harmonic vibrations give the ions' part. Against measurements, r²SCAN's electronic permittivity was typically 5% off (HSE06's 2%), at worst 31% high or 66% low, and the top frequency 3%. Across 120 crystals, r²SCAN's static permittivity was typically 4% off below 20, and 21% above. Our DFT code gives the electrons' response and force constants. A repeat uses VASP. Our own scripts take slopes where runs give only forces or Berry phases, impose symmetry and sum rules, find the modes, and apply Gonze and Lee's formulas."}, "notes": ["Our DFT code calculated the response to a field and the vibrations at Γ by perturbation theory in BLYP, for the relaxed crystal."], "structure": {"cell": {"a": 5.609, "b": 5.817, "c": 9.845, "beta": 124.88}, "sites": [["Ca", "4e", 0.2603, -0.0534, 0.7464], ["In", "2a", 0, 0, 0], ["Nb", "2d", 0.5, 0, 0.5], ["O", "4e", 0.1545, -0.0435, 0.2627], ["O", "4e", 0.2606, 0.1885, 0.5518], ["O", "4e", 0.3779, 0.7137, 0.5622]], "relaxed_in": "BLYP", "starting_structure": "a measured one from the Crystallography Open Database"}, "values": {"electronic_permittivity": 4.79, "static_permittivity": 37.5, "refractive_index": 2.189, "birefringence": 0.03, "lowest_optical_vibration_at_Γ_in_cm⁻¹": 86, "highest_vibration_at_Γ_without_the_longitudinal_shift_in_cm⁻¹": 712, "highest_vibration_at_Γ_with_the_longitudinal_shift_in_cm⁻¹": 712}, "notes_on_the_results": {"notes": ["Electronic permittivity ε∞, with the ions held: 4.85 along b, and from 4.72 to 4.81 in the plane of a and c, with a mean of 4.79. Well below the gap and above the vibrations, the mean gives a refractive index of 2.189, and the birefringence is 0.030.", "Born charges in e, as means over directions: Ca +2.45 (principal values +2.26, +2.40 and +2.69), In +4.05, Nb +6.79, O1 −2.62 (principal values −4.16, −2.02 and −1.68), O2 −2.61 (principal values −4.17, −1.90 and −1.77), O3 −2.64 (principal values −4.32, −1.84 and −1.76).", "Static permittivity, with the ions free and the cell held: 29.2 along b, and from 28.7 to 54.7 in the plane of a and c, with a mean of 37.5. Of the 32.7 that the ions add to the mean, 9.40 comes from the vibration at 86 cm⁻¹ (kinetic energy 51% O, 23% In, 16% Ca and 10% Nb) and 4.21 from that at 179 cm⁻¹ (57% O, 17% In, 13% Ca and 12% Nb). The polar vibrations' mean frequency, weighted by what each adds and taken over inverse squares, is 129 cm⁻¹.", "Optical vibrations at Γ, without the longitudinal shift, run from 86 to 712 cm⁻¹, and number 57. The lowest one's kinetic energy is 51% O, 23% In, 16% Ca and 10% Nb, and the highest one's 100% O. With the field that a long polar wave brings, the polar vibrations reach 682 cm⁻¹ at most, so the highest frequency is still the 712 of one that isn't polar."]}, "run_times": {"this_calculation": ["Our DFT code, BLYP DFPT Γ-point phonons, permittivity and Born charges with their ground state (20 atoms, 36 k-points, 144-point k-mesh for the field's response in a reduced basis): 2.0 min on 16 vCPUs (AMD EPYC)."]}}